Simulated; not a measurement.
{"material": "amorphous SiO₂/largely crystalline HfO₂ with an oxide layer of 75% Tl and 25% Lu", "family": "dipole layers between amorphous silica and largely crystalline hafnia", "design": {"dopant": "Tl", "codopant": "Lu", "share": 25}, "added_cations_1e14_per_cm2": {"Lu": 1.81, "Tl": 5.44}, "method": "Learned potentials made this structure. NEP89 quenched the two films, and PET-MAD relaxed them, and then, with every mass set to 25 u, melted the middle of the stack at 5000 K, held it at 3200 K for 4.5 ps, cooled it to 1400 K in 9 ps and then to 100 K, and relaxed it. r²SCAN at 500 eV (PAW, Γ point, dipole correction) then relaxed it for up to 12 steps, towards 0.12 eV/Å. Atoms tagged 0 stayed where the potentials put them, and those tagged 2 moved as one body. The undoped stacks' and crystalline oxides' values were calculated beforehand in the DFT code, with the same PAW files. A threshold shift is the vacuum step of a blank, which is the same stack with a layer of HfO₂, less this stack's.", "check_against_measurements": "This method missed its check: for six elements, differences between mean shifts were 0.32 V off, where 0.25 was allowed and predicting no change gives 0.44. That supports a large change's direction, and not its size. The other quantities are unchecked. No measured shift was compared for Lu. No measured shift was compared for Tl.", "limits": "There is no silicon channel, gate metal or fixed charge, and the layer was put at the interface by hand. The potentials have no explicit long-range electrostatics. PET-MAD's energies favour large dipoles more than r²SCAN's do, so it probably exaggerates differences between layers. The slab's free faces can set its gap. The melt's height is fixed by an assumed volume for each oxide, which the added thickness mostly repeats.", "note": "This is one small glass. Its step scatters from glass to glass by 0.6 to 1.2 V, depending on the layer, so only the mean of many is a prediction. A state's shares are as the DFT code divides it among the atoms, and another division would give other shares.", "zero_of_the_shifts": "The blank only adds HfO₂ to HfO₂, which should shift nothing, yet its vacuum step lies 0.26 ± 0.05 V from that of the stack with no layer, for an unknown cause. So the zero of these shifts is unsure by about that much, and those from the blank were mostly more negative than the measured ones.", "threshold_shift_of_all_cells_V": {"mean": -0.872, "standard_error": 0.071, "cells": 125, "mean_from_the_stack_with_no_layer": -0.607}, "r2SCAN": {"vacuum_step_hafnia_less_silica_eV": 0.31, "slab_gap_eV": 3.222, "highest_filled_state_shares": {"O": 0.84, "Si": 0.0, "Hf": 0.04, "Tl": 0.11, "Lu": 0.01}, "lowest_empty_state_shares": {"O": 0.36, "Si": 0.02, "Hf": 0.05, "Tl": 0.43, "Lu": 0.15}, "threshold_shift_V": -1.044, "largest_force_left_eV_per_angstrom": 0.07, "dopants": {"Lu": {"effective_coordination_number": 3.67, "oxygen_bond_angstrom": 2.082, "share_of_its_oxygens_on_Si": 0.29, "share_of_its_oxygens_on_Hf": 0.57}, "Tl": {"effective_coordination_number": 3.04, "oxygen_bond_angstrom": 2.598, "share_of_its_oxygens_on_Si": 0.5, "share_of_its_oxygens_on_Hf": 0.69}}, "Si_O_Si_bridges": 44, "oxygens_on_one_Si": 8, "O_O_bonds": 0}, "structure_from_the_learned_potentials": {"cell_angstrom": [10.5, 10.5, 29.0], "elements": "O O Si O O O O O O O Si O O O Si Si O O Si Si O O Si Si O O Si O Si Si O Si Si Si Si Si O Si Si O Si O Si O O O O O Si O O O O O O Si O O O O O O O Si O O Si O O O O O O Hf Hf Hf O O O Hf O O O O O Hf O O O Hf Hf Hf O O O Hf O O O O O Hf O O O O O O O Hf O O O O Hf O Hf O O Hf Hf O O O Hf O O O O O Hf O Hf Hf Hf Hf O Hf O O O Hf O Hf Tl Tl Tl O O Tl Tl O Tl O O Lu O Lu", "tags": "10100010110100101111011010000011100011111111101011110000100000100001011122112221211122111112122221211212212122121111121221112222222111121112222111111111111111", "positions_angstrom": [[8.583, 8.854, 9.97], [10.096, 2.97, 6.012], [1.326, 9.727, 11.195], [10.276, 7.886, 8.135], [8.275, 9.634, 7.491], [0.673, 5.413, 7.253], [8.336, 4.944, 10.32], [6.567, 9.819, 5.347], [1.204, 6.278, 9.7], [0.04, 8.911, 11.764], [7.968, 6.648, 6.361], [5.716, 4.574, 10.886], [10.433, 0.871, 7.556], [6.603, 4.826, 8.353], [6.604, 7.554, 11.713], [10.237, 1.318, 6.001], [1.472, 0.611, 12.015], [2.165, 2.08, 18.156], [2.47, 4.451, 13.349], [1.506, 4.979, 10.63], [8.426, 7.992, 5.505], [3.59, 1.847, 11.068], [4.94, 5.454, 12.019], [3.906, 7.888, 7.911], [3.999, 6.576, 11.283], [9.047, 0.356, 5.377], [1.273, 0.52, 8.387], [5.052, 3.951, 6.531], [8.095, 9.594, 5.879], [8.754, 8.41, 8.443], [8.724, 2.337, 10.583], [4.026, 8.163, 10.948], [3.151, 2.589, 9.689], [2.573, 0.771, 5.847], [4.541, 2.48, 6.982], [5.128, 10.182, 6.012], [2.684, 8.865, 11.518], [5.671, 5.798, 16.598], [8.944, 9.169, 11.543], [8.367, 0.038, 12.012], [6.833, 5.283, 9.891], [5.426, 8.69, 11.66], [2.809, 1.498, 12.495], [2.767, 4.138, 10.001], [1.793, 5.371, 12.179], [2.347, 10.496, 7.283], [9.867, 5.87, 14.995], [4.578, 6.407, 7.762], [9.328, 3.67, 10.005], [0.231, 4.008, 10.736], [6.65, 6.879, 10.244], [4.112, 4.616, 13.095], [7.896, 7.128, 7.93], [5.435, 1.147, 6.694], [3.135, 2.264, 6.186], [9.962, 4.317, 6.974], [6.61, 5.401, 15.334], [4.354, 2.448, 8.588], [2.32, 7.533, 7.672], [6.473, 6.124, 6.004], [8.878, 5.3, 6.251], [1.109, 0.936, 5.166], [4.113, 8.491, 9.387], [0.96, 6.769, 8.147], [9.624, 3.639, 8.421], [4.681, 8.892, 6.897], [5.628, 5.337, 7.154], [1.833, 1.882, 9.064], [3.78, 10.468, 5.088], [8.055, 7.962, 12.35], [2.143, 2.888, 13.043], [1.109, 9.954, 9.6], [5.748, 5.676, 21.902], [7.003, 2.174, 23.483], [0.918, 5.852, 16.214], [5.986, 2.304, 19.848], [8.471, 5.678, 22.088], [5.748, 2.174, 21.901], [5.711, 0.425, 23.858], [3.344, 7.677, 18.087], [5.709, 7.431, 23.857], [1.863, 0.462, 20.16], [6.989, 3.961, 19.522], [1.941, 3.894, 20.012], [0.456, 3.926, 23.849], [9.587, 7.426, 22.376], [2.037, 4.848, 14.815], [4.59, 7.677, 20.178], [9.826, 9.092, 18.259], [3.316, 0.501, 18.778], [8.651, 0.307, 18.371], [7.005, 9.173, 23.483], [7.144, 0.672, 19.677], [3.223, 2.177, 22.097], [5.751, 9.171, 21.9], [9.585, 3.926, 22.375], [0.457, 0.426, 23.85], [7.313, 9.04, 18.36], [8.473, 9.175, 22.089], [4.684, 2.116, 18.311], [1.795, 7.279, 19.487], [4.335, 7.429, 22.387], [9.942, 6.011, 17.928], [8.152, 7.424, 23.906], [2.897, 3.926, 23.909], [4.745, 4.446, 16.813], [5.709, 3.928, 23.858], [9.907, 3.91, 20.193], [8.15, 3.926, 23.902], [1.748, 9.175, 23.483], [4.572, 3.892, 20.268], [0.455, 7.426, 23.85], [4.044, 5.822, 18.711], [9.951, 1.852, 18.116], [5.822, 5.707, 19.767], [2.096, 7.359, 16.531], [0.654, 2.19, 19.765], [0.499, 5.67, 21.893], [6.129, 6.371, 12.75], [1.749, 5.674, 23.482], [7.004, 5.676, 23.483], [7.142, 7.292, 20.064], [4.638, 0.365, 20.317], [7.564, 0.554, 16.708], [9.586, 0.427, 22.377], [3.22, 9.179, 22.097], [2.896, 0.427, 23.912], [3.221, 5.678, 22.096], [0.496, 2.174, 21.895], [8.152, 0.425, 23.905], [4.337, 0.427, 22.388], [9.826, 7.368, 20.205], [8.544, 7.395, 18.538], [0.749, 9.125, 19.731], [5.939, 9.16, 19.852], [4.337, 3.929, 22.386], [6.745, 6.051, 17.885], [3.382, 3.864, 18.473], [2.174, 9.44, 18.204], [0.498, 9.171, 21.895], [8.469, 2.175, 22.089], [1.75, 2.176, 23.482], [2.895, 7.426, 23.91], [0.659, 5.496, 19.645], [8.379, 3.855, 17.413], [0.83, 1.979, 16.069], [3.02, 9.029, 14.421], [4.921, 7.27, 16.509], [4.721, 9.438, 18.091], [6.832, 0.939, 10.098], [5.711, 2.707, 15.353], [7.917, 7.958, 16.044], [9.335, 2.021, 12.908], [9.846, 0.378, 20.243], [1.624, 4.738, 17.725], [6.426, 9.279, 16.525], [3.653, 0.739, 13.587], [8.075, 6.637, 14.539]]}, "structure_after_r2SCAN": {"cell_angstrom": [10.5, 10.5, 29.0], "elements": "O O Si O O O O O O O Si O O O Si Si O O Si Si O O Si Si O O Si O Si Si O Si Si Si Si Si O Si Si O Si O Si O O O O O Si O O O O O O Si O O O O O O O Si O O Si O O O O O O Hf Hf Hf O O O Hf O O O O O Hf O O O Hf Hf Hf O O O Hf O O O O O Hf O O O O O O O Hf O O O O Hf O Hf O O Hf Hf O O O Hf O O O O O Hf O Hf Hf Hf Hf O Hf O O O Hf O Hf Tl Tl Tl O O Tl Tl O Tl O O Lu O Lu", "tags": "10100010110100101111011010000011100011111111101011110000100000100001011122112221211122111112122221211212212122121111121221112222222111121112222111111111111111", "positions_angstrom": [[8.563, 8.901, 9.95], [10.096, 2.97, 6.012], [1.316, 9.716, 11.188], [10.276, 7.886, 8.135], [8.275, 9.634, 7.491], [0.673, 5.413, 7.253], [8.334, 4.92, 10.322], [6.567, 9.819, 5.347], [1.192, 6.261, 9.691], [0.017, 8.904, 11.732], [7.968, 6.648, 6.361], [5.716, 4.551, 10.859], [10.433, 0.871, 7.556], [6.603, 4.826, 8.353], [6.582, 7.547, 11.654], [10.237, 1.318, 6.001], [1.467, 0.599, 11.99], [2.31, 2.216, 17.917], [2.479, 4.416, 13.311], [1.498, 4.964, 10.628], [8.426, 7.992, 5.505], [3.595, 1.806, 11.044], [4.927, 5.442, 11.976], [3.906, 7.888, 7.911], [3.994, 6.564, 11.223], [9.047, 0.356, 5.377], [1.273, 0.52, 8.387], [5.052, 3.951, 6.531], [8.095, 9.594, 5.879], [8.754, 8.41, 8.443], [8.712, 2.31, 10.569], [4.008, 8.157, 10.927], [3.147, 2.574, 9.69], [2.573, 0.771, 5.847], [4.541, 2.48, 6.982], [5.128, 10.182, 6.012], [2.654, 8.828, 11.474], [5.826, 5.902, 16.393], [8.931, 9.183, 11.527], [8.347, 0.023, 12.067], [6.836, 5.267, 9.888], [5.418, 8.69, 11.617], [2.82, 1.457, 12.489], [2.758, 4.124, 9.995], [1.794, 5.37, 12.167], [2.347, 10.496, 7.283], [10.032, 5.976, 14.794], [4.578, 6.407, 7.762], [9.325, 3.645, 10.007], [0.222, 3.993, 10.734], [6.652, 6.868, 10.191], [4.113, 4.588, 13.037], [7.896, 7.128, 7.93], [5.435, 1.147, 6.694], [3.135, 2.264, 6.186], [9.962, 4.317, 6.974], [6.767, 5.461, 15.15], [4.354, 2.448, 8.588], [2.32, 7.533, 7.672], [6.473, 6.124, 6.004], [8.878, 5.3, 6.251], [1.109, 0.936, 5.166], [4.118, 8.508, 9.37], [0.96, 6.769, 8.147], [9.624, 3.639, 8.421], [4.681, 8.892, 6.897], [5.628, 5.337, 7.154], [1.828, 1.89, 9.041], [3.78, 10.468, 5.088], [8.044, 7.943, 12.264], [2.137, 2.871, 12.965], [1.102, 9.952, 9.588], [5.882, 5.802, 21.667], [7.137, 2.3, 23.248], [1.018, 5.979, 16.084], [6.125, 2.421, 19.62], [8.605, 5.804, 21.854], [5.883, 2.301, 21.666], [5.845, 0.551, 23.623], [3.51, 7.796, 17.936], [5.843, 7.557, 23.623], [2.007, 0.598, 19.924], [7.136, 4.078, 19.306], [2.091, 4.005, 19.822], [0.59, 4.053, 23.615], [9.721, 7.552, 22.142], [2.1, 4.798, 14.791], [4.695, 7.854, 19.91], [9.974, 9.207, 18.018], [3.458, 0.626, 18.548], [8.802, 0.422, 18.153], [7.139, 9.299, 23.248], [7.284, 0.793, 19.442], [3.357, 2.303, 21.863], [5.885, 9.297, 21.665], [9.72, 4.052, 22.14], [0.591, 0.552, 23.616], [7.465, 9.159, 18.122], [8.607, 9.301, 21.855], [4.839, 2.235, 18.061], [1.93, 7.404, 19.273], [4.469, 7.555, 22.153], [10.07, 6.141, 17.71], [8.286, 7.55, 23.672], [3.032, 4.052, 23.675], [4.872, 4.573, 16.622], [5.844, 4.055, 23.624], [10.044, 4.03, 19.937], [8.284, 4.052, 23.667], [1.882, 9.301, 23.248], [4.714, 3.995, 20.03], [0.59, 7.552, 23.616], [4.196, 5.94, 18.529], [10.105, 1.955, 17.875], [5.987, 5.802, 19.547], [2.251, 7.474, 16.295], [0.799, 2.324, 19.534], [0.633, 5.796, 21.659], [6.108, 6.372, 12.685], [1.883, 5.8, 23.247], [7.138, 5.802, 23.248], [7.26, 7.428, 19.854], [4.78, 0.501, 20.076], [7.716, 0.691, 16.48], [9.72, 0.553, 22.142], [3.355, 9.305, 21.863], [3.031, 0.553, 23.678], [3.356, 5.804, 21.861], [0.63, 2.3, 21.661], [8.286, 0.551, 23.67], [4.471, 0.553, 22.154], [9.958, 7.508, 19.981], [8.683, 7.524, 18.346], [0.883, 9.259, 19.509], [6.087, 9.295, 19.622], [4.471, 4.055, 22.151], [6.891, 6.176, 17.67], [3.526, 3.989, 18.26], [2.323, 9.549, 17.999], [0.632, 9.298, 21.661], [8.603, 2.301, 21.854], [1.884, 2.302, 23.247], [3.029, 7.552, 23.676], [0.811, 5.608, 19.452], [8.564, 3.967, 17.184], [1.028, 1.79, 15.855], [3.399, 8.631, 14.39], [5.057, 7.366, 16.284], [4.869, 9.574, 17.839], [6.74, 0.981, 10.265], [5.788, 2.729, 15.297], [8.033, 8.093, 15.764], [9.34, 2.03, 12.954], [9.981, 0.486, 19.999], [1.764, 4.9, 17.587], [6.57, 9.436, 16.282], [3.665, 0.711, 13.572], [8.22, 6.698, 14.34]]}, "run_times": ["melt and quench of 2 cells with the learned potential PET-MAD, 64 runs (158 atoms): 1,978 to 5,809 s each on 4 vCPUs (AMD EPYC, Intel Xeon).", "r²SCAN relaxation, 126 runs (158 atoms): 113 to 1,008 s each on 16 vCPUs (AMD EPYC, Intel Xeon).", "HSE06 single point, 3 runs (158 atoms): 393 to 486 s each on 16 vCPUs (AMD EPYC)."]}